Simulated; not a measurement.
{"formula": "C12H7CuF5N", "space_group": "P-1", "property": "orbital make-up of the electronic states", "method": {"name": "r²SCAN+rVV10, with Löwdin's projections of the states", "program": "our DFT code", "known_error": "In our tests on 61 crystals, our DFT code and VASP agreed within 0.05 eV on a centre and 1 point on a share nine times in ten, but another choice of orbitals often changes a share by 10 to 60% of itself, and typically moves a centre by 0.1 eV, or by 0.3 for an early metal's d and 0.7 for a metal's p."}, "notes": ["Our DFT code projects the states on free atoms' orbitals, made orthogonal by Löwdin's method, and our own script averages over energy, so counts and shares are approximate.", "A shell's centre is the mean energy of the middle 80% of its filled states, over all its element's atoms, and its marks are the means around their 10% and 90% points. Its count includes its share of the bonds, so a formally empty shell has one too.", "What a shell has below the lowest energy that is counted, as in the 2s bands of N, O and F, is left out, so its count can be short.", "Energies are from the valence-band top, and states are counted down to −12 eV. A shell may have gaps between its marks, so its centre is a mean and needn't be a level. Weight in a distant band can pull a mark far out, and the centre too.", "The shares of the highest filled and the lowest empty state are means over any states that are degenerate with them. Those within 0.3 eV can differ, since a flatter band nearby can outweigh that state.", "The rest of the states lies in shells that aren't named, such as most elements' outer s, or in no orbital, as between the atoms. Most metals' empty p shells aren't projected on, so their neighbours' counts and shares take in part of that weight.", "The remaining notes are on the crystal's structure and ground state.", "r²SCAN+rVV10 puts Cu's and Ag's filled d levels too high, so such a compound's gap is typically 0.6 to 1.1 eV too narrow, and can close."], "values": {"filled_shells": {"N 2p": {"electrons_per_atom": 3.2, "centre_eV": -5.5, "lower_mark_eV": -8.7, "upper_mark_eV": -2.7}, "H 1s": {"electrons_per_atom": 0.6, "centre_eV": -6.41, "lower_mark_eV": -9.8, "upper_mark_eV": -4.1}, "Cu 3d": {"electrons_per_atom": 9.7, "centre_eV": -1.02, "lower_mark_eV": -2.4, "upper_mark_eV": -0.6}, "C 2p": {"electrons_per_atom": 2.5, "centre_eV": -5.78, "lower_mark_eV": -9.6, "upper_mark_eV": -1.9}, "F 2p": {"electrons_per_atom": 5.0, "centre_eV": -7.01, "lower_mark_eV": -9.8, "upper_mark_eV": -4.3}}, "shares_within_0.3_eV_of_the_valence_band_top_percent": {"Cu 3d": 65, "C 2p": 8, "N 2p": 3, "F 2p": 1, "the rest": 23}, "shares_within_0.3_eV_of_the_conduction_band_bottom_percent": {"C 2p": 64, "N 2p": 20, "H 1s": 4, "Cu 3d": 1, "F 2p": 1, "the rest": 10}, "shares_of_the_highest_filled_state_percent": {"Cu 3d": 66, "C 2p": 8, "N 2p": 3, "F 2p": 1, "the rest": 22}, "shares_of_the_lowest_empty_state_percent": {"C 2p": 63, "N 2p": 18, "H 1s": 4, "F 2p": 1, "Cu 3d": 1, "the rest": 13}}, "structure": {"cell": {"a": 5.876, "b": 6.99, "c": 13.216, "alpha": 91.57, "beta": 91.72, "gamma": 94.38}, "sites": [["N", "2i", 0.0771, 0.2134, 0.3624], ["H", "2i", 0.1471, 0.9321, 0.8659], ["H", "2i", 0.123, 0.1967, 0.0001], ["H", "2i", 0.2385, 0.9148, 0.6846], ["H", "2i", 0.408, 0.2779, 0.0354], ["H", "2i", 0.4026, 0.3387, 0.3942], ["H", "2i", 0.3201, 0.0308, 0.0358], ["H", "2i", 0.5229, 0.3233, 0.2165], ["Cu", "2i", 0.0102, 0.7639, 0.5031], ["C", "2i", 0.0188, 0.8729, 0.8108], ["C", "2i", 0.0271, 0.3876, 0.8029], ["C", "2i", 0.0665, 0.3635, 0.7007], ["C", "2i", 0.0725, 0.8619, 0.7099], ["C", "2i", 0.0893, 0.7276, 0.3689], ["C", "2i", 0.182, 0.6809, 0.1613], ["C", "2i", 0.1989, 0.1914, 0.1595], ["C", "2i", 0.2662, 0.1749, 0.0517], ["C", "2i", 0.2867, 0.278, 0.3344], ["C", "2i", 0.2956, 0.7931, 0.3292], ["C", "2i", 0.3447, 0.7723, 0.2277], ["C", "2i", 0.3527, 0.2682, 0.235], ["F", "2i", 0.1842, 0.477, 0.8672], ["F", "2i", 0.2274, 0.6568, 0.0632], ["F", "2i", 0.272, 0.4369, 0.6695], ["F", "2i", 0.4603, 0.8851, 0.3902], ["F", "2i", 0.4547, 0.1594, 0.8084]], "relaxed_in": "r²SCAN+rVV10", "starting_structure": "a measured one from the Crystallography Open Database"}, "ground_state": {"method": "r²SCAN+rVV10", "program": "our DFT code", "energy_above_hull_meV_per_atom": 388, "magnetic_order": "none"}, "notes_on_the_results": {"notes": ["The remaining notes are on the crystal's structure and ground state.", "Its volume ends 7% smaller than in the measured structure from which it began. The calculation leaves out thermal and zero-point expansion."]}, "run_times": {"this_property": ["Our DFT code, r²SCAN+rVV10 single point with density of states (52 atoms, 60 k-points, 400-point k-mesh for the density of states): 1.8 min on 16 vCPUs (AMD EPYC)."]}}